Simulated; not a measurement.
{"material": "amorphous Tm₀.₉La₀.₁O₁.₅ on Ga₂AsSb", "family": "amorphous insulators on silicon, germanium and other cubic channels", "design": {"channel": "Ga2AsSb", "host": "Tm", "guest": "La", "share": 0.1, "nitrogen": 0}, "what": "one periodic stack of amorphous Tm₀.₉La₀.₁O₁.₅ and Ga₂AsSb(001), with two interfaces", "formula": "Ga48La5Tm49As20O93Sb20", "method": "A stack is periodic, with two abrupt interfaces on Ga₂AsSb(001), and has no native oxide, interlayer, hydrogen or fixed charge. Both of the channel's faces end in Ga. The insulator has just enough extra anions to take the electrons of the faces' cut bonds. The channel is an unstrained, ordered cell of eight atoms, and not a random alloy. The insulator was melted and quenched between the faces by the learned potential PET-MAD, with every mass set to 25 u, under restraints that keep the channel whole, its back bonds free of anions, the anions apart and the film unpolarised. Then r²SCAN relaxed it for up to about eight steps at one k-point, with the channel's inner planes held, and lined up the two sides by the potentials at their atoms. The insulator's edges are medians over 6 cells of the glass alone, which PET-MAD quenched and r²SCAN relaxed. They are from PBE0 with 1/ε∞ of exact exchange, in one snapshot of PET-MAD's zero-point and 300 K vibrations. The channel's edges are HSE06's at r²SCAN's lattice, with the valence edge raised as spin–orbit coupling raises r²SCAN's. The code is our DFT code, but for the channel's lattice and spin–orbit shift and the glass's ε∞, which are VASP's.", "check_against_measurements": {"summary": "This method failed its check, against internal photoemission from one group on 12 channels and photoemission from seven groups on silicon. Between channels, a change in the insulator's conduction edge over the channel's valence edge was 0.68 eV off (root mean square), where 0.5 was allowed and predicting no change gives 0.70. A change of insulator was 0.69 eV off for electrons, against 0.64, and 0.87 for holes, against 0.92. Without silica, both were about twice as far off as predicting no change. Against internal photoemission, the conduction edges of insulators other than silica lay 0.5 eV too low on silicon, on average, and 0.5 eV too high on germanium. Barriers for holes were 0.7 eV too high on average, and Al₂O₃'s and HfO₂'s on silicon 0.9 to 2.3 eV too high. Nine of the alloy channels weren't compared, SiGe among them. The channel's gap, which the barrier for electrons subtracts, is unchecked, as are the density, the permittivity and the bonds.", "properties": {}}, "known_limit": "Where our DFT code holds a lanthanide's 4f shell in the core, it uses pslibrary's PAW files with an added f projector. That projector was set by agreement with VASP, so a repeat in VASP isn't wholly independent.", "caveats": ["The potential feels no long-range field, and it sets where the ions near the interface end up, and so the interface's dipole. Melting eight pairs again in r²SCAN moved their mean barriers by up to 0.7 eV, and the standard errors leave that out.", "A stack has a gap if r²SCAN gives it over 0.3 eV at its one k-point. The others are averaged in, and the mean is unsound if they are the majority.", "The learned potential treated Tm as Lu. DFT has Tm with its 4f shell in the core, so the edges leave out any 4f levels.", "By our own rule, a cell is partly crystallised if its cations' strongest Bragg peak is over half a perfect crystal's. Glassy ones have 0.15 to 0.4 of it, and some lie between.", "The hybrid's gaps of these glasses can miss those of real films by about 2 eV either way. Silica's is 9.9 eV against a measured 8.9 (Afanas'ev and Stesmans, 2000)."], "this_stack": {"electron_barrier_ev": 2.224, "hole_barrier_ev": 2.996, "r2scan_gap_at_one_k_point_ev": 1.368}, "mean_of_all_stacks": {"electron_barrier_ev": 2.437, "hole_barrier_ev": 2.782, "percent_with_a_gap": 100.0}, "partly_crystallised": false, "strongest_bragg_peak_of_the_cations": 0.474, "mean_atom_of_the_channel_faces": {"bonds_to_insulator_anions": 2.0, "bonds_to_insulator_cations": 0.0, "bonds_along_the_face": 0.0, "share_with_under_four_bonds": 0.0}, "largest_force_left_ev_angstrom": 0.257, "quench_ps": 13.8, "structure_from_learned_potential": {"lattice_angstrom": [[11.814, 0.0, 0.0], [0.0, 11.814, 0.0], [0.0, 0.0, 31.481]], "sites_fractional": [["Ga", 0.0437, 0.0331, 0.4647], ["Ga", 0.2089, 0.2681, 0.4866], ["Ga", 0.9507, 0.4832, 0.473], ["Ga", 0.2565, 0.7761, 0.4666], ["Ga", 0.4934, 0.9625, 0.4645], ["Ga", 0.7554, 0.2817, 0.463], ["Ga", 0.5385, 0.516, 0.4639], ["Ga", 0.7332, 0.7443, 0.4669], ["As", 0.109, 0.379, 0.4291], ["Sb", 0.374, 0.1414, 0.4338], ["As", 0.1393, 0.891, 0.4181], ["Sb", 0.3707, 0.6199, 0.4247], ["As", 0.6308, 0.3846, 0.4152], ["Sb", 0.8742, 0.1268, 0.4241], ["As", 0.6265, 0.8698, 0.4179], ["Sb", 0.8789, 0.6351, 0.4203], ["Ga", 0.0079, 0.2503, 0.3767], ["Ga", 0.2572, 0.018, 0.3758], ["Ga", 0.0185, 0.7594, 0.3746], ["Ga", 0.2353, 0.4969, 0.3779], ["Ga", 0.5051, 0.2477, 0.3769], ["Ga", 0.7415, 0.0022, 0.375], ["Ga", 0.5042, 0.7429, 0.375], ["Ga", 0.7472, 0.5094, 0.3722], ["As", 0.125, 0.125, 0.3284], ["Sb", 0.375, 0.375, 0.3284], ["As", 0.125, 0.625, 0.3284], ["Sb", 0.375, 0.875, 0.3284], ["As", 0.625, 0.125, 0.3284], ["Sb", 0.875, 0.375, 0.3284], ["As", 0.625, 0.625, 0.3284], ["Sb", 0.875, 0.875, 0.3284], ["Ga", 0.0087, 0.0, 0.2814], ["Ga", 0.2413, 0.25, 0.2814], ["Ga", 0.0087, 0.5, 0.2814], ["Ga", 0.2413, 0.75, 0.2814], ["Ga", 0.5087, 0.0, 0.2814], ["Ga", 0.7413, 0.25, 0.2814], ["Ga", 0.5087, 0.5, 0.2814], ["Ga", 0.7413, 0.75, 0.2814], ["As", 0.125, 0.375, 0.2345], ["Sb", 0.375, 0.125, 0.2345], ["As", 0.125, 0.875, 0.2345], ["Sb", 0.375, 0.625, 0.2345], ["As", 0.625, 0.375, 0.2345], ["Sb", 0.875, 0.125, 0.2345], ["As", 0.625, 0.875, 0.2345], ["Sb", 0.875, 0.625, 0.2345], ["Ga", 0.0087, 0.25, 0.1876], ["Ga", 0.2413, 0.0, 0.1876], ["Ga", 0.0087, 0.75, 0.1876], ["Ga", 0.2413, 0.5, 0.1876], ["Ga", 0.5087, 0.25, 0.1876], ["Ga", 0.7413, 0.0, 0.1876], ["Ga", 0.5087, 0.75, 0.1876], ["Ga", 0.7413, 0.5, 0.1876], ["As", 0.125, 0.125, 0.1407], ["Sb", 0.375, 0.375, 0.1407], ["As", 0.125, 0.625, 0.1407], ["Sb", 0.375, 0.875, 0.1407], ["As", 0.625, 0.125, 0.1407], ["Sb", 0.875, 0.375, 0.1407], ["As", 0.625, 0.625, 0.1407], ["Sb", 0.875, 0.875, 0.1407], ["Ga", 0.0129, 0.0009, 0.0924], ["Ga", 0.2434, 0.2436, 0.0905], ["Ga", 0.0143, 0.5015, 0.0939], ["Ga", 0.2437, 0.7434, 0.0904], ["Ga", 0.5006, 0.0094, 0.0929], ["Ga", 0.7442, 0.2423, 0.0948], ["Ga", 0.5077, 0.504, 0.0937], ["Ga", 0.7396, 0.7464, 0.0941], ["As", 0.1302, 0.3805, 0.0461], ["Sb", 0.3688, 0.1163, 0.0364], ["As", 0.1232, 0.8712, 0.0435], ["Sb", 0.3858, 0.6244, 0.0396], ["As", 0.6236, 0.3673, 0.052], ["Sb", 0.8852, 0.1323, 0.0444], ["As", 0.6219, 0.8795, 0.0513], ["Sb", 0.8808, 0.6275, 0.0467], ["Ga", 0.9891, 0.291, 0.9975], ["Ga", 0.2547, 0.9511, 0.9883], ["Ga", 0.9754, 0.7823, 0.9969], ["Ga", 0.2751, 0.4673, 0.9952], ["Ga", 0.4945, 0.2767, 0.9993], ["Ga", 0.7615, 0.9805, 0.0077], ["Ga", 0.4942, 0.7946, 0.9976], ["Ga", 0.7668, 0.4678, 0.0108], ["O", 0.1471, 0.158, 0.6003], ["Tm", 0.3947, 0.9175, 0.5508], ["La", 0.5756, 0.432, 0.7372], ["O", 0.9823, 0.7374, 0.7032], ["La", 0.1035, 0.5696, 0.668], ["O", 0.3529, 0.9029, 0.6228], ["O", 0.2459, 0.7255, 0.6752], ["O", 0.1112, 0.9184, 0.6508], ["Tm", 0.9214, 0.827, 0.6459], ["O", 0.0962, 0.7816, 0.796], ["O", 0.6586, 0.4142, 0.6621], ["O", 0.0051, 0.2407, 0.8692], ["O", 0.2046, 0.9162, 0.5581], ["O", 0.01, 0.7298, 0.9433], ["Tm", 0.8642, 0.1125, 0.8558], ["Tm", 0.2963, 0.311, 0.6884], ["O", 0.7183, 0.9713, 0.8702], ["O", 0.2523, 0.3801, 0.5289], ["Tm", 0.9925, 0.768, 0.5231], ["Tm", 0.502, 0.5695, 0.8237], ["O", 0.8016, 0.7831, 0.5188], ["O", 0.4636, 0.6023, 0.7568], ["Tm", 0.3817, 0.625, 0.6438], ["O", 0.685, 0.5117, 0.9637], ["O", 0.5017, 0.203, 0.8586], ["O", 0.3195, 0.5039, 0.6876], ["O", 0.9187, 0.448, 0.7004], ["Tm", 0.158, 0.1235, 0.7787], ["Tm", 0.2617, 0.5998, 0.8874], ["O", 0.0067, 0.1863, 0.7381], ["Tm", 0.7195, 0.904, 0.5615], ["O", 0.9594, 0.0101, 0.8969], ["O", 0.4418, 0.6468, 0.8854], ["O", 0.078, 0.2538, 0.9524], ["O", 0.7241, 0.1853, 0.6804], ["O", 0.9434, 0.6948, 0.8543], ["Tm", 0.7787, 0.6283, 0.8255], ["Tm", 0.2776, 0.9109, 0.6967], ["Tm", 0.8614, 0.6138, 0.7264], ["Tm", 0.3231, 0.1089, 0.6162], ["O", 0.2595, 0.109, 0.6824], ["O", 0.4593, 0.3972, 0.8007], ["Tm", 0.1905, 0.8037, 0.609], ["O", 0.0715, 0.4851, 0.5974], ["Tm", 0.1459, 0.3658, 0.9044], ["O", 0.3322, 0.0838, 0.7869], ["O", 0.6665, 0.2445, 0.508], ["Tm", 0.9781, 0.868, 0.7536], ["O", 0.527, 0.4681, 0.5201], ["O", 0.5748, 0.4386, 0.8862], ["O", 0.8629, 0.3731, 0.976], ["O", 0.8358, 0.3933, 0.4947], ["O", 0.4492, 0.0161, 0.9107], ["Tm", 0.0687, 0.0297, 0.5616], ["O", 0.3782, 0.863, 0.4865], ["Tm", 0.2879, 0.6339, 0.7428], ["Tm", 0.1673, 0.5481, 0.5441], ["O", 0.2674, 0.5826, 0.8109], ["O", 0.1221, 0.3573, 0.6711], ["O", 0.8773, 0.0036, 0.7961], ["O", 0.3913, 0.0941, 0.5525], ["O", 0.7321, 0.2219, 0.8817], ["O", 0.9051, 0.5316, 0.7883], ["Tm", 0.7144, 0.3822, 0.551], ["Tm", 0.7382, 0.8596, 0.9251], ["O", 0.3646, 0.8476, 0.9712], ["O", 0.0915, 0.3954, 0.806], ["Tm", 0.9037, 0.5622, 0.587], ["Tm", 0.3597, 0.0832, 0.8572], ["O", 0.6202, 0.7288, 0.8128], ["O", 0.2077, 0.5068, 0.9449], ["O", 0.0739, 0.5224, 0.8765], ["O", 0.0176, 0.7291, 0.5905], ["Tm", 0.806, 0.06, 0.6374], ["O", 0.5713, 0.9749, 0.5164], ["O", 0.5744, 0.3024, 0.5826], ["O", 0.3324, 0.806, 0.7518], ["O", 0.3869, 0.3702, 0.9717], ["O", 0.3711, 0.2874, 0.6239], ["O", 0.6847, 0.6087, 0.7151], ["O", 0.7196, 0.5624, 0.5741], ["Tm", 0.1071, 0.1153, 0.9082], ["Tm", 0.5357, 0.8983, 0.6415], ["Tm", 0.7292, 0.8931, 0.8085], ["O", 0.1635, 0.7063, 0.5059], ["Tm", 0.8237, 0.3352, 0.6629], ["O", 0.4919, 0.5392, 0.6013], ["O", 0.6194, 0.6454, 0.4836], ["Tm", 0.0669, 0.6017, 0.8094], ["O", 0.8266, 0.4631, 0.8794], ["Tm", 0.7269, 0.3628, 0.9249], ["O", 0.9966, 0.94, 0.5075], ["Tm", 0.4196, 0.3924, 0.5699], ["O", 0.1356, 0.9753, 0.7407], ["O", 0.2275, 0.2903, 0.7522], ["O", 0.6637, 0.4903, 0.8049], ["O", 0.9049, 0.9774, 0.6925], ["O", 0.519, 0.0824, 0.626], ["Tm", 0.6046, 0.1007, 0.9093], ["O", 0.265, 0.6343, 0.5911], ["O", 0.1157, 0.1427, 0.5012], ["O", 0.3043, 0.4269, 0.8723], ["O", 0.9851, 0.5692, 0.5222], ["O", 0.1216, 0.5504, 0.7401], ["Tm", 0.6659, 0.5946, 0.6475], ["O", 0.7266, 0.8848, 0.632], ["Tm", 0.7946, 0.1319, 0.7522], ["O", 0.411, 0.9095, 0.8383], ["O", 0.7224, 0.0777, 0.5773], ["O", 0.6866, 0.0115, 0.9581], ["Tm", 0.5725, 0.6366, 0.55], ["O", 0.2618, 0.2177, 0.8907], ["Tm", 0.0534, 0.3062, 0.612], ["O", 0.9215, 0.9579, 0.5944], ["O", 0.5286, 0.7172, 0.6642], ["Tm", 0.9268, 0.598, 0.9088], ["O", 0.9403, 0.1926, 0.6441], ["La", 0.5519, 0.771, 0.7408], ["O", 0.4676, 0.9365, 0.7029], ["O", 0.7486, 0.687, 0.8957], ["Tm", 0.5603, 0.2486, 0.6484], ["O", 0.5495, 0.81, 0.5742], ["O", 0.6591, 0.992, 0.7612], ["La", 0.4924, 0.1046, 0.7471], ["Tm", 0.0621, 0.08, 0.6816], ["O", 0.1684, 0.0233, 0.8408], ["O", 0.8297, 0.2468, 0.8045], ["Tm", 0.5725, 0.1364, 0.5497], ["O", 0.4692, 0.2761, 0.7053], ["Tm", 0.6341, 0.3113, 0.8284], ["O", 0.1802, 0.9739, 0.9385], ["O", 0.5726, 0.2546, 0.9475], ["Tm", 0.9275, 0.3737, 0.8336], ["Tm", 0.2565, 0.8742, 0.8079], ["La", 0.0605, 0.8505, 0.8846], ["O", 0.2435, 0.7794, 0.8744], ["Tm", 0.0538, 0.3653, 0.7389], ["Tm", 0.2787, 0.399, 0.8059], ["O", 0.861, 0.3795, 0.5971], ["O", 0.8281, 0.7615, 0.7743], ["O", 0.8486, 0.8661, 0.9803], ["O", 0.8445, 0.6397, 0.6451], ["Tm", 0.5997, 0.6098, 0.9201], ["Tm", 0.4297, 0.3264, 0.9043], ["O", 0.5739, 0.7806, 0.9445], ["O", 0.635, 0.2383, 0.7662], ["Tm", 0.412, 0.8403, 0.9009]]}, "structure_after_r2scan": {"lattice_angstrom": [[11.814, 0.0, 0.0], [0.0, 11.814, 0.0], [0.0, 0.0, 31.481]], "sites_fractional": [["Ga", 0.0392, 0.0285, 0.4636], ["Ga", 0.2032, 0.2676, 0.4841], ["Ga", 0.9571, 0.4831, 0.4718], ["Ga", 0.2578, 0.7763, 0.4694], ["Ga", 0.4923, 0.9627, 0.4639], ["Ga", 0.7632, 0.2832, 0.4634], ["Ga", 0.5398, 0.5073, 0.4639], ["Ga", 0.7254, 0.7353, 0.4665], ["As", 0.1073, 0.378, 0.4269], ["Sb", 0.3738, 0.1406, 0.4342], ["As", 0.1373, 0.8857, 0.4193], ["Sb", 0.3684, 0.6159, 0.4273], ["As", 0.6336, 0.3807, 0.4149], ["Sb", 0.8731, 0.1252, 0.4235], ["As", 0.6242, 0.867, 0.4179], ["Sb", 0.8757, 0.6327, 0.4199], ["Ga", 0.0065, 0.2479, 0.3758], ["Ga", 0.2561, 0.0162, 0.3765], ["Ga", 0.0166, 0.7573, 0.3745], ["Ga", 0.2345, 0.4967, 0.3778], ["Ga", 0.5042, 0.2461, 0.3769], ["Ga", 0.74, 0.0008, 0.3749], ["Ga", 0.501, 0.7396, 0.3755], ["Ga", 0.746, 0.5075, 0.3716], ["As", 0.125, 0.125, 0.3284], ["Sb", 0.375, 0.375, 0.3284], ["As", 0.125, 0.625, 0.3284], ["Sb", 0.375, 0.875, 0.3284], ["As", 0.625, 0.125, 0.3284], ["Sb", 0.875, 0.375, 0.3284], ["As", 0.625, 0.625, 0.3284], ["Sb", 0.875, 0.875, 0.3284], ["Ga", 0.0087, 0.0, 0.2814], ["Ga", 0.2413, 0.25, 0.2814], ["Ga", 0.0087, 0.5, 0.2814], ["Ga", 0.2413, 0.75, 0.2814], ["Ga", 0.5087, 0.0, 0.2814], ["Ga", 0.7413, 0.25, 0.2814], ["Ga", 0.5087, 0.5, 0.2814], ["Ga", 0.7413, 0.75, 0.2814], ["As", 0.125, 0.375, 0.2345], ["Sb", 0.375, 0.125, 0.2345], ["As", 0.125, 0.875, 0.2345], ["Sb", 0.375, 0.625, 0.2345], ["As", 0.625, 0.375, 0.2345], ["Sb", 0.875, 0.125, 0.2345], ["As", 0.625, 0.875, 0.2345], ["Sb", 0.875, 0.625, 0.2345], ["Ga", 0.0087, 0.25, 0.1876], ["Ga", 0.2413, 0.0, 0.1876], ["Ga", 0.0087, 0.75, 0.1876], ["Ga", 0.2413, 0.5, 0.1876], ["Ga", 0.5087, 0.25, 0.1876], ["Ga", 0.7413, 0.0, 0.1876], ["Ga", 0.5087, 0.75, 0.1876], ["Ga", 0.7413, 0.5, 0.1876], ["As", 0.125, 0.125, 0.1407], ["Sb", 0.375, 0.375, 0.1407], ["As", 0.125, 0.625, 0.1407], ["Sb", 0.375, 0.875, 0.1407], ["As", 0.625, 0.125, 0.1407], ["Sb", 0.875, 0.375, 0.1407], ["As", 0.625, 0.625, 0.1407], ["Sb", 0.875, 0.875, 0.1407], ["Ga", 0.0139, 0.0001, 0.093], ["Ga", 0.2431, 0.2419, 0.0901], ["Ga", 0.0153, 0.5002, 0.0944], ["Ga", 0.2461, 0.7415, 0.0914], ["Ga", 0.5, 0.0089, 0.0929], ["Ga", 0.7447, 0.2417, 0.096], ["Ga", 0.5084, 0.5035, 0.0941], ["Ga", 0.7388, 0.7465, 0.0944], ["As", 0.13, 0.3801, 0.0466], ["Sb", 0.3665, 0.1119, 0.0363], ["As", 0.1261, 0.8681, 0.0463], ["Sb", 0.3881, 0.6248, 0.0404], ["As", 0.6246, 0.3661, 0.0538], ["Sb", 0.8835, 0.1316, 0.0463], ["As", 0.6191, 0.8772, 0.0518], ["Sb", 0.879, 0.6241, 0.0484], ["Ga", 0.9838, 0.2896, 0.0002], ["Ga", 0.2529, 0.9413, 0.989], ["Ga", 0.9815, 0.7757, 0.0009], ["Ga", 0.2779, 0.4678, 0.9968], ["Ga", 0.4957, 0.2737, 0.0025], ["Ga", 0.7621, 0.9772, 0.0109], ["Ga", 0.4936, 0.7938, 0.9968], ["Ga", 0.7641, 0.4679, 0.0115], ["O", 0.1322, 0.1901, 0.5894], ["Tm", 0.3977, 0.9278, 0.5506], ["La", 0.5566, 0.4277, 0.7349], ["O", 0.9653, 0.7307, 0.7083], ["La", 0.086, 0.5861, 0.6684], ["O", 0.3492, 0.8965, 0.62], ["O", 0.2532, 0.7029, 0.6851], ["O", 0.1071, 0.8811, 0.6618], ["Tm", 0.9149, 0.8253, 0.6499], ["O", 0.0885, 0.7696, 0.8], ["O", 0.6405, 0.4159, 0.6625], ["O", 0.987, 0.2093, 0.8748], ["O", 0.1987, 0.9705, 0.5662], ["O", 0.0068, 0.7207, 0.9471], ["Tm", 0.8508, 0.0946, 0.8566], ["Tm", 0.2931, 0.306, 0.6851], ["O", 0.7081, 0.966, 0.8718], ["O", 0.2493, 0.3752, 0.5265], ["Tm", 0.9916, 0.766, 0.5183], ["Tm", 0.5104, 0.547, 0.8272], ["O", 0.8009, 0.7698, 0.5175], ["O", 0.4659, 0.5901, 0.7626], ["Tm", 0.3702, 0.6113, 0.6441], ["O", 0.6798, 0.5069, 0.9648], ["O", 0.4985, 0.1957, 0.8644], ["O", 0.3549, 0.4854, 0.6929], ["O", 0.9037, 0.4389, 0.7031], ["Tm", 0.1389, 0.1303, 0.7847], ["Tm", 0.2702, 0.5824, 0.8848], ["O", 0.9968, 0.1729, 0.737], ["Tm", 0.705, 0.8816, 0.558], ["O", 0.9322, 0.9733, 0.9009], ["O", 0.4433, 0.6338, 0.887], ["O", 0.0709, 0.2413, 0.9567], ["O", 0.7199, 0.1846, 0.6818], ["O", 0.9579, 0.6717, 0.8597], ["Tm", 0.7855, 0.6043, 0.8319], ["Tm", 0.2671, 0.89, 0.6999], ["Tm", 0.8574, 0.6004, 0.7341], ["Tm", 0.2838, 0.1079, 0.6085], ["O", 0.2276, 0.1028, 0.6737], ["O", 0.467, 0.3764, 0.8004], ["Tm", 0.1736, 0.8218, 0.6041], ["O", 0.0566, 0.4974, 0.5965], ["Tm", 0.1543, 0.3522, 0.9114], ["O", 0.3174, 0.1553, 0.8003], ["O", 0.6784, 0.2403, 0.5086], ["Tm", 0.9707, 0.8587, 0.7581], ["O", 0.5386, 0.4494, 0.519], ["O", 0.5789, 0.4337, 0.8873], ["O", 0.8652, 0.3784, 0.9768], ["O", 0.84, 0.3979, 0.495], ["O", 0.4443, 0.0045, 0.9146], ["Tm", 0.0408, 0.0551, 0.5596], ["O", 0.3737, 0.8706, 0.4871], ["Tm", 0.2896, 0.6101, 0.746], ["Tm", 0.1755, 0.5525, 0.5495], ["O", 0.2587, 0.5543, 0.8136], ["O", 0.1215, 0.3758, 0.67], ["O", 0.8632, 0.9877, 0.7964], ["O", 0.4112, 0.106, 0.5563], ["O", 0.7271, 0.2121, 0.8835], ["O", 0.9155, 0.5073, 0.7927], ["Tm", 0.7067, 0.3872, 0.5494], ["Tm", 0.7825, 0.8693, 0.925], ["O", 0.3588, 0.8373, 0.9712], ["O", 0.095, 0.3227, 0.8069], ["Tm", 0.8934, 0.5714, 0.5821], ["Tm", 0.3476, 0.0812, 0.8635], ["O", 0.6239, 0.7025, 0.823], ["O", 0.2089, 0.5031, 0.9461], ["O", 0.0654, 0.4832, 0.8761], ["O", 0.9955, 0.7505, 0.5854], ["Tm", 0.7878, 0.0547, 0.6355], ["O", 0.5697, 0.9685, 0.5164], ["O", 0.5843, 0.2925, 0.5841], ["O", 0.3322, 0.7888, 0.7561], ["O", 0.3879, 0.3673, 0.9752], ["O", 0.3725, 0.2709, 0.6221], ["O", 0.684, 0.611, 0.7175], ["O", 0.6968, 0.5675, 0.5777], ["Tm", 0.0928, 0.0997, 0.9122], ["Tm", 0.5273, 0.8882, 0.641], ["Tm", 0.719, 0.8679, 0.8136], ["O", 0.1803, 0.7261, 0.5176], ["Tm", 0.809, 0.3365, 0.6624], ["O", 0.4146, 0.5302, 0.5835], ["O", 0.609, 0.642, 0.4851], ["Tm", 0.0706, 0.5902, 0.812], ["O", 0.8241, 0.4561, 0.8811], ["Tm", 0.7252, 0.3555, 0.926], ["O", 0.9915, 0.9416, 0.5088], ["Tm", 0.4134, 0.3581, 0.5628], ["O", 0.1525, 0.9645, 0.7516], ["O", 0.2211, 0.2913, 0.745], ["O", 0.6704, 0.4702, 0.8037], ["O", 0.8889, 0.9716, 0.6999], ["O", 0.5807, 0.0626, 0.6226], ["Tm", 0.6008, 0.0879, 0.912], ["O", 0.222, 0.6457, 0.6046], ["O", 0.1064, 0.1455, 0.4965], ["O", 0.3087, 0.4052, 0.8743], ["O", 0.0005, 0.5721, 0.5189], ["O", 0.1134, 0.5418, 0.7417], ["Tm", 0.6757, 0.5973, 0.6505], ["O", 0.7351, 0.8696, 0.6281], ["Tm", 0.8097, 0.1217, 0.7505], ["O", 0.3976, 0.9169, 0.8376], ["O", 0.7591, 0.05, 0.5676], ["O", 0.7013, 0.006, 0.9588], ["Tm", 0.5456, 0.6258, 0.5502], ["O", 0.2499, 0.1984, 0.9014], ["Tm", 0.0367, 0.3221, 0.6139], ["O", 0.958, 0.9898, 0.6156], ["O", 0.5251, 0.7029, 0.659], ["Tm", 0.9339, 0.5776, 0.9142], ["O", 0.93, 0.2014, 0.6459], ["La", 0.5406, 0.7639, 0.7425], ["O", 0.4537, 0.9305, 0.7014], ["O", 0.7662, 0.6871, 0.9007], ["Tm", 0.5545, 0.2332, 0.6492], ["O", 0.5365, 0.8037, 0.5728], ["O", 0.6215, 0.9357, 0.7665], ["La", 0.482, 0.0894, 0.7557], ["Tm", 0.0415, 0.0684, 0.6774], ["O", 0.1589, 0.0158, 0.8453], ["O", 0.8305, 0.2315, 0.806], ["Tm", 0.5989, 0.1267, 0.5516], ["O", 0.4626, 0.2502, 0.7071], ["Tm", 0.6384, 0.2924, 0.8268], ["O", 0.1638, 0.9542, 0.9423], ["O", 0.5758, 0.2475, 0.9518], ["Tm", 0.9359, 0.3533, 0.8381], ["Tm", 0.2434, 0.8655, 0.808], ["La", 0.065, 0.8317, 0.8871], ["O", 0.2469, 0.7636, 0.8742], ["Tm", 0.0508, 0.3603, 0.738], ["Tm", 0.2887, 0.3469, 0.8068], ["O", 0.8501, 0.3906, 0.5969], ["O", 0.8344, 0.7411, 0.7831], ["O", 0.8584, 0.8661, 0.9882], ["O", 0.8557, 0.6338, 0.6439], ["Tm", 0.6091, 0.6149, 0.9203], ["Tm", 0.4406, 0.3236, 0.9081], ["O", 0.5688, 0.7777, 0.9448], ["O", 0.6354, 0.1915, 0.7703], ["Tm", 0.4138, 0.831, 0.8999]]}, "definitions": "The barrier for holes is the channel's valence edge less the insulator's, and that for electrons is the insulator's conduction edge less the channel's. By our own rule, the glass's valence edge passes over one filled level for every 20 anions, which in oxides usually puts it 0.2 to 0.7 eV under the highest, and with nitrogen can put it further. Its conduction edge passes over up to as many empty levels that are spread over fewer than ten atoms.", "run_times": ["r²SCAN and HSE06 on the channel's crystal in our DFT code (8 atoms): 91 s on 16 vCPUs (AMD EPYC).", "melt, quench and vibrations of the glass with PET-MAD, 6 runs (100 atoms): 745 to 1,384 s each on 4 vCPUs (AMD EPYC, Intel Xeon).", "r²SCAN relaxation of the glass in our DFT code, 6 runs (100 atoms): 175 to 673 s each on 16 vCPUs (AMD EPYC, Intel Xeon).", "levels of the glass in our DFT code, once with HSE06 and twice with dielectric-dependent PBE0, 6 runs (100 atoms): 272 to 358 s each on 16 vCPUs (AMD EPYC, Intel Xeon).", "melt and quench of the insulator on the channel with PET-MAD, 10 runs (235 atoms): 714 to 1,458 s each on 16 vCPUs (AMD EPYC, Intel Xeon).", "r²SCAN relaxation of the stack in our DFT code, 10 runs (235 atoms): 340 to 862 s each on 16 vCPUs (AMD EPYC, Intel Xeon)."]}